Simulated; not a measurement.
{"formula": "K2FeF5", "space_group": "Pnma", "property": "orbital make-up of the electronic states", "method": {"name": "r²SCAN+U (U = 2.5 eV on Fe), with Löwdin's projections of the states", "program": "our DFT code", "known_error": "In our tests on eleven compounds of Cr to Ni, VASP's U, which acts on other orbitals than our DFT code's, gave the d states 1 to 9 points more of the valence edge, in one made the lowest empty state another band's, and moved the d states' centre up by up to 0.4 eV and the anion's p down by up to 0.6 in the five where those were compared, while another choice of orbitals often changes a share by 10 to 60% of itself."}, "notes": ["Our DFT code projects the states on free atoms' orbitals, made orthogonal by Löwdin's method, and our own script averages over energy, so counts and shares are approximate.", "A shell's centre is the mean energy of the middle 80% of its filled states, over all its element's atoms, and its marks are the means around their 10% and 90% points. Its count includes its share of the bonds, so a formally empty shell has one too.", "What a shell has below the lowest energy that is counted, as in the 2s bands of N, O and F, is left out, so its count can be short.", "Energies are from the valence-band top, and states are counted down to −12 eV, or −17 for K 3p. A shell may have gaps between its marks, so its centre is a mean and needn't be a level. Weight in a distant band can pull a mark far out, and the centre too.", "The U lowers the filled states of the shell that it acts on and raises the empty ones, so these figures depend on its size.", "The shares of the highest filled and the lowest empty state are means over any states that are degenerate with them. Those within 0.3 eV can differ, since a flatter band nearby can outweigh that state.", "The rest of the states lies in shells that aren't named, such as most elements' outer s, or in no orbital, as between the atoms. Most metals' empty p shells aren't projected on, so their neighbours' counts and shares take in part of that weight.", "The remaining notes are on the crystal's structure and ground state.", "In our tests on five chlorides and bromides, the gap in r²SCAN with a U was up to 1.5 eV too narrow. We have tested no fluoride, whose gap may be several eV too narrow.", "r²SCAN+U can choose the wrong magnetic order, or give one to a crystal that really has none."], "values": {"filled_shells": {"K 3p": {"electrons_per_atom": 6.0, "centre_eV": -10.13, "lower_mark_eV": -10.3, "upper_mark_eV": -10.0}, "Fe 3d": {"electrons_per_atom": 5.5, "centre_eV": -4.92, "lower_mark_eV": -6.1, "upper_mark_eV": -1.0}, "F 2p": {"electrons_per_atom": 5.7, "centre_eV": -1.97, "lower_mark_eV": -3.9, "upper_mark_eV": -0.9}}, "shares_within_0.3_eV_of_the_valence_band_top_percent": {"F 2p": 73, "Fe 3d": 25, "the rest": 2}, "shares_within_0.3_eV_of_the_conduction_band_bottom_percent": {"Fe 3d": 91, "F 2p": 8, "the rest": 1}, "shares_of_the_highest_filled_state_percent": {"F 2p": 72, "Fe 3d": 26, "the rest": 2}, "shares_of_the_lowest_empty_state_percent": {"Fe 3d": 92, "F 2p": 7, "the rest": 1}}, "structure": {"cell": {"a": 7.326, "b": 5.662, "c": 11.519}, "sites": [["K", "4c", 0.0171, 0.25, 0.223], ["K", "4c", 0.3417, 0.25, 0.9152], ["Fe", "4c", 0.3279, 0.25, 0.5632], ["F", "4a", 0, 0, 0], ["F", "4c", 0.2197, 0.25, 0.4098], ["F", "4c", 0.4761, 0.25, 0.6981], ["F", "8d", 0.1743, 0.0031, 0.6151]], "relaxed_in": "r²SCAN+U (U = 2.5 eV on Fe)", "starting_structure": "a measured one from the Crystallography Open Database"}, "ground_state": {"method": "r²SCAN+U", "program": "our DFT code", "energy_above_hull_meV_per_atom": 0, "magnetic_order": "antiferromagnetic"}, "notes_on_the_results": {"notes": ["The highest energy at which K 3p holds most of the states is −9.98 eV, and the next band begins 3.70 eV above that."]}, "run_times": {"this_property": ["Our DFT code, r²SCAN+U single point with density of states (32 atoms, 60 k-points, 400-point k-mesh for the density of states, spin-polarised): 4.6 min on 16 vCPUs (AMD EPYC)."]}}